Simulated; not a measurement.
{"formula": "In3Ga5O12", "space_group": "Ia-3d", "property": "refractive index and optical absorption", "method": {"name": "r²SCAN by independent particles, moved to HSE06's gap, without excitons, local fields, phonons or spin–orbit coupling", "program": "dft", "known_error": "In our tests on 54 crystals with direct gaps over 1.2 eV, it missed the refractive index measured below the gap by 3% on average, while Abbe numbers were about a quarter too high, and absorption near the edge was often only half the measured."}, "notes": ["The onsets share the error of HSE06's gap. In our tests on 31 oxides and halides of Zn, Cd, Ga, In, Ge, Sn or Sb, HSE06's gap was nearly always narrower than the measured one, by 0.55 eV on average.", "The remaining notes are on the crystal's structure and ground state.", "The gap of an oxide of Zn, Cd, In or tetravalent Sn in r²SCAN is often half the real one."], "structure": {"cell": {"a": 12.109}, "sites": [["In", "24c", 0.125, 0, 0.25], ["Ga", "16a", 0, 0, 0], ["Ga", "24d", 0.375, 0, 0.25], ["O", "96h", 0.0251, 0.0562, 0.6514]], "relaxed_in": "r²SCAN", "starting_structure": "a calculated one from the Alexandria database"}, "values": {"refractive_index_at_long_wavelengths": 1.96, "electronic_permittivity": 3.84, "refractive_index_at_589_nm": 2.01, "abbe_number": 28, "onset_of_direct_absorption_at_1_per_μm_eV": 3.8, "onset_above_band_gap_eV": 0.41, "onset_of_direct_absorption_at_10_per_μm_eV": 4.36, "direct_absorption_at_589_nm_per_μm": 0, "efficiency_of_an_ideal_solar_cell_0.5_μm_thick_by_direct_absorption_percent": 0.4}, "ground_state": {"method": "r²SCAN", "program": "dft", "energy_above_hull_meV_per_atom": 44, "magnetic_order": "none"}, "notes_on_the_results": {"notes": ["Every transition is moved up by 0.99 eV, which makes the least direct gap 3.39 eV, as in HSE06. That is also its band gap.", "The transition across r²SCAN's least direct gap, at Γ, is forbidden or nearly so: its Kane energy 2|p|²/m is under 0.01 eV. The first transition at that point whose mean Kane energy is 1 eV or more lies 0.41 eV higher.", "Direct absorption that is under 1 per μm, but can still matter in a thick piece, begins at the least direct gap of 3.39 eV.", "Up to 10 eV, the mean ε₂, smoothed by 0.1 eV, has peaks of 2.6 at 6.9 eV and 4.0 at 8.9 eV."]}, "run_times": {"this_property": ["HSE06 single point with band energies (80 atoms, 2×2×2 k-mesh, bands at 2 k-points): 47 s on 32 vCPUs (AMD EPYC).", "r²SCAN single point with independent-particle optics (80 atoms, 3×3×3 k-mesh, 557 bands, k·p interpolation between the k-points): 86 s on 16 vCPUs (AMD EPYC).", "r²SCAN single point with independent-particle optics (80 atoms, 3×3×3 k-mesh, 1 k-point for the optics, 106 empty bands): 39 s on 16 vCPUs (AMD EPYC).", "Together these used 58 vCPU-minutes."]}}